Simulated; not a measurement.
{"formula": "SrLaBi", "space_group": "P4/nmm", "property": "orbital make-up of the electronic states", "method": {"name": "r²SCAN+rVV10, with Löwdin's projections of the states", "program": "our DFT code", "known_error": "In our tests on 61 crystals, our DFT code and VASP agreed within 0.05 eV on a centre and 1 point on a share nine times in ten, but another choice of orbitals often changes a share by 10 to 60% of itself, and typically moves a centre by 0.1 eV, or by 0.3 for an early metal's d and 0.7 for a metal's p."}, "notes": ["Our DFT code projects the states on free atoms' orbitals, made orthogonal by Löwdin's method, and our own script averages over energy, so counts and shares are approximate.", "The values leave out spin–orbit coupling."], "caution": "The crystal's structure or ground state is in some doubt; see the notes after the results.", "values": {"filled_shells": null, "shares_at_the_fermi_level_percent": null}, "structure": {"origin_choice": 2, "cell": {"a": 4.825, "c": 9.298}, "sites": [["Sr", "2c", 0.25, 0.25, 0.3539], ["La", "2a", 0.75, 0.25, 0], ["Bi", "2c", 0.25, 0.25, 0.7266]], "relaxed_in": "r²SCAN+rVV10", "starting_structure": "a calculated one from the Alexandria database"}, "ground_state": {"method": "r²SCAN+rVV10", "program": "our DFT code", "energy_above_hull_meV_per_atom": 35, "magnetic_order": "ferromagnetic", "kind_of_order_is_decided_in_this_method": false}, "notes_on_the_results": {"notes": ["A run for this analysis departs from the ground state's: a moment differs by 0.19 μB. So one of the two isn't converged, or they are in different states. For that reason its figures, which follow, don't count as the crystal's values. Filled states per atom, of the shells that this analysis covers, with their centre, and in brackets their mean energies around the 10% and the 90% mark: La 5d, 2.4 electrons at −1.28 eV (−4.30 to −0.18); La 4f, 0.1 electrons at −1.01 eV (−2.51 to −0.16); Bi 6s, 1.7 electrons at −10.76 eV (−10.92 to −10.53); Bi 6p, 4.3 electrons at −2.30 eV (−3.22 to −1.37). Energies are from the Fermi level, and states are counted down to −12 eV, or −17 for La 5d, Bi 6s and Bi 6p. A shell may have gaps between its marks, and a little weight in a distant band can pull either one far out. The d shell of La is wide enough to take in part of its neighbours' states, so its count can be too high. The f shell of La is empty in the free atom, so what is counted in it is mixed in from other states, and depends much on the projection.", "A run for this analysis departs from the ground state's: a moment differs by 0.19 μB. So one of the two isn't converged, or they are in different states. For that reason its figures, which follow, don't count as the crystal's values. States at the Fermi level, per eV and per atom of each element: Sr 4d 0.157, La 5d 1.131, La 4f 0.095, Bi 6s 0.009 and Bi 6p 0.051. So the states there are 10% Sr 4d, 69% La 5d, 6% La 4f, 1% Bi 6s, 3% Bi 6p and 12% in other orbitals. The d shells of Sr and La are wide enough to take in part of their neighbours' states, so their shares can be too high. The f shell of La is empty in the free atom, so its share depends much on the projection. All the states, of both spins, per eV and atom: 0.545 at the Fermi level. Below it they average 0.688 over 0.3 eV and 0.501 over 1.5 eV, and above it 0.392 and 0.898. Within 1.5 eV of the Fermi level, and averaged over about 0.1 eV, that density is highest (1.58) at +0.90 eV. It is lowest (0.23) at −1.30 eV.", "The remaining notes are on the crystal's structure and ground state.", "The magnetic order is undecided, since a rougher run with opposed spins, which are slight within the atomic spheres, ended near or below parallel spins and wasn't followed up. DFT often gives a metal weak moments that the real one lacks, so this one's may not be real."]}, "run_times": {"this_property": ["Our DFT code, r²SCAN+rVV10 single point with density of states, 4 runs (6 atoms, 1,372-point k-mesh for the density of states, spin-polarised): from 52 s (726 k-points) to 2.1 min (256 k-points) on 16 vCPUs (Intel Xeon), summing to 6.5 min.", "Of these, the runs added for the analysis of the shells (methods run: r²SCAN+rVV10) used 59 vCPU-minutes.", "Of these, the runs added for the analysis of the Fermi level (methods run: r²SCAN+rVV10) used 45 vCPU-minutes.", "A calculation may also rest on runs that weren't added for it."]}}